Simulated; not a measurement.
{"formula": "Ca4AsNTe", "space_group": "Cmcm", "property": "vacancy", "of": {"defect": "N vacancy", "charge": 0}, "method": {"name": "r²SCAN+rVV10 supercell, relaxed in a fixed cell", "program": "dft", "known_error": "In 25 pure metals the vacancy's energy was 0.3 eV from the measured one on average and up to 1.1 eV off, and five vacancies other than O's in compounds with a gap were 0.2 to 1.1 eV too low; no alloy or metallic compound was checked, and of magnetic compounds only two oxides, whose O vacancies were 0.3 and 0.9 eV too high."}, "notes": ["It is in a supercell of 84 atoms that repeats every 13.3 Å.", "In the compound the chemical potential of N is at most its element's, and wherever it is lower, the vacancy costs less by as much.", "This functional tends to spread electrons that may really be localised, with a distortion and a deep level, and no starting structure was made to localise a single one.", "Only the neutral defect was calculated, though in a crystal with a gap a charged one may cost less.", "The values leave out spin–orbit coupling.", "The remaining notes are on the crystal's structure and ground state.", "Without spin–orbit coupling, a narrow gap in r²SCAN+rVV10 of a compound of Sb, Te, Hg or Tl can be too wide as well as too narrow."], "structure": {"cell": {"a": 6.635, "b": 15.467, "c": 6.642}, "sites": [["Ca", "4c", 0, 0.0831, 0.25], ["Ca", "4c", 0, 0.4031, 0.25], ["Ca", "8d", 0.25, 0.25, 0], ["As", "4c", 0, 0.8872, 0.25], ["N", "4c", 0, 0.2505, 0.25], ["Te", "4c", 0, 0.6042, 0.25]], "relaxed_in": "r²SCAN+rVV10", "starting_structure": "a calculated one from the Alexandria database"}, "values": {"formation_energy_with_its_atom_put_in_its_element_eV": 3.42, "the_same_with_no_atom_moved_eV": 4.02, "element_as": "N₂ molecules", "change_of_net_moment_muB": null}, "ground_state": {"method": "r²SCAN+rVV10", "program": "dft", "energy_above_hull_meV_per_atom": 8, "magnetic_order": "none"}, "notes_on_the_results": {"notes": ["Relaxing moves the nearest atoms: 6 Ca by 0.05 to 0.27 Å outwards.", "It has no moment in this cell, where both spins share an odd number of electrons equally, though a lone vacancy would have at least one unpaired. The crystal's gap in r²SCAN+rVV10 is 1.02 eV, and the vacancy leaves 2.0 electrons in it, about 0.6 eV above the valence band, and 1.0 electrons in the conduction band or near it. Electrons or holes crowd the band of so small a cell, and an estimate of that, 0.35 eV, has been taken off the energy. Even so, the vacancy's energy can lie 0.5 eV from a lone one's.", "A learned potential (PET-OMat) gave DFT its first guess, and found no other low minimum by pushing the atoms around this vacancy."]}, "run_times": {"this_property": ["The learned potential PET-OMat, relaxations of a supercell with a vacancy (83 atoms, 1 defect position): 25 s on 16 vCPUs (AMD EPYC).", "r²SCAN+rVV10 relaxation in a fixed cell, 2 runs (4 k-points): 22 s (83 atoms, 5 steps) and 33 s (84 atoms, 4 steps) on 16 vCPUs (AMD EPYC).", "r²SCAN+rVV10 single point, 4 runs (83 atoms): from 17 s (2×2×2 k-mesh) to 61 s (4 k-points, spin-polarised) on 16 vCPUs, summing to 2.6 min.", "r²SCAN+rVV10 single point, 2 runs (14 atoms): 18 s (24 k-points) and 26 s (48 k-points) on 4 vCPUs (Intel Xeon).", "Together these used 66 vCPU-minutes.", "Its runs, timed or not, include those on the perfect crystal, but not any shared ones behind its element's energy."]}}